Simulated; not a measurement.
{"formula": "KCdMnCl6", "space_group": "C2/c", "property": "orbital make-up of the electronic states", "method": {"name": "r²SCAN+U+rVV10 (U = 1.7 eV on Mn), with Löwdin's projections of the states", "program": "our DFT code", "known_error": "In our tests on eleven compounds of Cr to Ni, VASP's U, which acts on other orbitals than our DFT code's, gave the d states 1 to 9 points more of the valence edge, in one made the lowest empty state another band's, and moved the d states' centre up by up to 0.4 eV and the anion's p down by up to 0.6 in the five where those were compared, while another choice of orbitals often changes a share by 10 to 60% of itself."}, "notes": ["Our DFT code projects the states on free atoms' orbitals, made orthogonal by Löwdin's method, and our own script averages over energy, so counts and shares are approximate.", "A shell's centre is the mean energy of the middle 80% of its filled states, over all its element's atoms, and its marks are the means around their 10% and 90% points. Its count includes its share of the bonds, so a formally empty shell has one too.", "In our tests against measurement (in arXiv:1505.05245 and arXiv:2007.11150), r²SCAN put the d states of Zn and Cd 1.6 to 3.2 eV too high.", "Energies are from the valence-band top, and states are counted down to −12 eV, or −17 for K 3p, Cd 4d and Cl 3p. A shell may have gaps between its marks, so its centre is a mean and needn't be a level. Weight in a distant band can pull a mark far out, and the centre too.", "The U lowers the filled states of the shell that it acts on and raises the empty ones, so these figures depend on its size.", "The shares of the highest filled and the lowest empty state are means over any states that are degenerate with them. Those within 0.3 eV can differ, since a flatter band nearby can outweigh that state.", "The rest of the states lies in shells that aren't named, such as most elements' outer s, or in no orbital, as between the atoms. Most metals' empty p shells aren't projected on, so their neighbours' counts and shares take in part of that weight.", "The remaining notes are on the crystal's structure and ground state.", "In our tests on five chlorides and bromides, the gap in r²SCAN with a U was up to 1.5 eV too narrow.", "r²SCAN+U+rVV10 can choose the wrong magnetic order, or give one to a crystal that really has none."], "caution": "The crystal's structure or ground state is in some doubt; see the notes after the results.", "structure": {"cell": {"a": 6.814, "b": 10.886, "c": 13.305, "beta": 93.53}, "sites": [["K", "4a", 0, 0, 0], ["Cd", "4e", 0, 0.3178, 0.25], ["Mn", "4e", 0, 0.6673, 0.25], ["Cl", "8f", 0.1301, 0.4866, 0.8547], ["Cl", "8f", 0.1676, 0.1876, 0.8507], ["Cl", "8f", 0.2059, 0.1787, 0.3651]], "relaxed_in": "r²SCAN+U+rVV10 (U = 1.7 eV on Mn)", "starting_structure": "a calculated one from the Alexandria database"}, "values": {"filled_shells": {"K 3p": {"electrons_per_atom": 6.0, "centre_eV": -11.63, "lower_mark_eV": -11.7, "upper_mark_eV": -11.6}, "Cd 4d": {"electrons_per_atom": 10.0, "centre_eV": -6.85, "lower_mark_eV": -7.0, "upper_mark_eV": -6.3}, "Mn 3d": {"electrons_per_atom": 5.0, "centre_eV": -3.72, "lower_mark_eV": -4.7, "upper_mark_eV": -1.4}, "Cl 3p": {"electrons_per_atom": 5.6, "centre_eV": -1.91, "lower_mark_eV": -3.8, "upper_mark_eV": -0.7}}, "shares_within_0.3_eV_of_the_valence_band_top_percent": {"Cl 3p": 75, "Mn 3d": 23, "the rest": 2}, "shares_within_0.3_eV_of_the_conduction_band_bottom_percent": {"Cl 3p": 58, "Mn 3d": 39, "the rest": 3}, "shares_of_the_highest_filled_state_percent": {"Cl 3p": 76, "Mn 3d": 22, "the rest": 1}, "shares_of_the_lowest_empty_state_percent": {"Cl 3p": 57, "Mn 3d": 39, "the rest": 4}, "other_spins_edge_below_the_valence_band_top_eV": 0.49, "other_spins_edge_above_the_conduction_band_bottom_eV": 2.55, "top_and_bottom_have_opposite_spins": false}, "ground_state": {"method": "r²SCAN+U+rVV10", "program": "our DFT code", "energy_above_hull_meV_per_atom": 42, "magnetic_order": "ferromagnetic", "kind_of_order_is_decided_in_this_method": false}, "notes_on_the_results": {"notes": ["The highest energy at which K 3p holds most of the states is −11.57 eV, and the next band begins 4.55 eV above that.", "The remaining notes are on the crystal's structure and ground state.", "The crystal's relaxation began in space group P-31c with 18 atoms in the primitive cell, and didn't keep that symmetry.", "The magnetic order is undecided, since the lowest states are too close to rank with confidence.", "The gap depends on the order: in r²SCAN+U+rVV10 and on the same k-points, another state, with opposed spins and no net moment, has a gap that is 0.06 eV wider.", "The electrons with a U may settle in several states, and this is the lowest that a search found in this cell."]}, "run_times": {"this_property": ["Our DFT code, r²SCAN+U+rVV10 single point with density of states (18 atoms, 75 k-points, 500-point k-mesh for the density of states, spin-polarised): 5.6 min on 16 vCPUs (Intel Xeon)."]}}